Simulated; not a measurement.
{"formula": "Nb(S2)(P2S6)", "space_group": "Cmce", "property": "Seebeck coefficient against doping and temperature", "of": {"carriers": "holes"}, "method": {"name": "Boltzmann equation at a constant relaxation time, on r²SCAN's bands with spin–orbit coupling and without rVV10", "program": "The DFT code and BoltzTraP2 26.3.1", "known_error": "In our only tests with gaps over 1 eV in r²SCAN, on three oxides and TiCoSb, whose gaps reach 2.2 eV, it fell short of all 14 measured coefficients, typically by a third. Our checks add no k-points between the lines that a note describes, so a value can occasionally be off by several times what they show, above all where many bands cross near an edge, as in a supercell."}, "notes": ["Each mass is that of one parabolic band with as many holes and the same conductivity or Seebeck coefficient.", "The values without an axis are for grains of all orientations side by side.", "While one sign of carrier conducts, the coefficient depends on how the relaxation time changes with energy, and not on its length. The second set of values has scattering in proportion to the density of states, which in doped crystals missed measurements by more, nearly always falling short, and sometimes had the wrong sign.", "The highest power factor is sought among the dopings of 10¹⁷ to 10²¹ per cm³ that give the coefficient the carriers' own sign, and leave the Fermi level within 0.5 eV of the gap.", "Doping only moves the Fermi level in the static crystal's bands, which is crude at 10²¹ per cm³. Phonon drag and polarons are left out, and whether the crystal can be so doped or so heated isn't calculated.", "The remaining notes are on the crystal's structure and ground state.", "A real form can lie above another if it is made at high pressure or temperature. DFT can also misrank two forms, as r²SCAN puts rutile above anatase, and hcp Co above bcc.", "The gap in r²SCAN+rVV10 is typically 20 to 30% too narrow, by our tests."], "caution": "Some of these results are doubtful; see the notes after them.", "structure": {"cell": {"a": 20.206, "b": 11.619, "c": 9.576}, "sites": [["Nb", "8d", 0.0705, 0, 0], ["P", "16g", 0.1889, 0.1862, 0.0162], ["S", "8f", 0, 0.014, 0.7845], ["S", "8f", 0, 0.143, 0.1253], ["S", "16g", 0.113, 0.1896, 0.8822], ["S", "16g", 0.1668, 0.0754, 0.1673], ["S", "16g", 0.2178, 0.1476, 0.5778]], "relaxed_in": "r²SCAN+rVV10", "starting_structure": "a measured one from the Crystallography Open Database"}, "values": {"net_doping_per_cm3": [1e+18, 1e+19, 1e+20, 1e+21], "seebeck_coefficient_microvolt_per_K": {"300 K": [707, 508, 309, 91], "600 K": [710, 511, 311, 89], "900 K": [655, 510, 310, 87]}, "seebeck_coefficient_with_scattering_by_density_of_states_microvolt_per_K": {"300 K": [710, 512, 314, 110], "600 K": [721, 522, 322, 103], "900 K": [549, 518, 320, 98]}, "seebeck_coefficient_by_axis_microvolt_per_K": {"a": {"300 K": [708, 509, 310, 92], "600 K": [711, 512, 312, 89], "900 K": [703, 511, 311, 88]}, "b": {"300 K": [708, 509, 309, 90], "600 K": [709, 510, 310, 87], "900 K": [582, 509, 309, 86]}, "c": {"300 K": [696, 498, 298, 87], "600 K": [708, 509, 309, 89], "900 K": [532, 509, 310, 88]}}, "conductivity_over_relaxation_time_1e18_per_ohm_m_s": {"300 K": [0.0014, 0.014, 0.14, 1.1], "600 K": [0.0008, 0.008, 0.078, 0.6], "900 K": [0.00057, 0.0055, 0.054, 0.41]}, "conductivity_over_relaxation_time_by_axis_1e18_per_ohm_m_s": {"a": {"300 K": [0.0028, 0.028, 0.27, 2.1], "600 K": [0.0016, 0.015, 0.15, 1.2], "900 K": [0.0011, 0.011, 0.1, 0.8]}, "b": {"300 K": [0.0012, 0.012, 0.12, 0.91], "600 K": [0.00066, 0.0066, 0.065, 0.5], "900 K": [0.00049, 0.0046, 0.045, 0.34]}, "c": {"300 K": [0.00034, 0.0034, 0.033, 0.24], "600 K": [0.00018, 0.0018, 0.017, 0.13], "900 K": [0.00014, 0.0012, 0.012, 0.091]}}, "undoped_seebeck_coefficient_microvolt_per_K": {"900 K": -797}, "undoped_seebeck_coefficient_with_scattering_by_density_of_states_microvolt_per_K": {"900 K": -896}, "undoped_seebeck_coefficient_by_axis_microvolt_per_K": {"a": {"900 K": null}, "b": {"900 K": -912}, "c": {"900 K": -899}}, "undoped_conductivity_over_relaxation_time_1e18_per_ohm_m_s": {"900 K": 0.00032}, "undoped_conductivity_over_relaxation_time_by_axis_1e18_per_ohm_m_s": {"a": {"900 K": 0.00013}, "b": {"900 K": 0.00061}, "c": {"900 K": 0.00024}}, "undoped_carriers_of_each_sign_per_cm3": {"900 K": 5.5e+16}, "fermi_level_below_the_valence_band_top_eV": {"300 K": [-0.18, -0.12, -0.06, 0.01], "600 K": [-0.39, -0.27, -0.15, -0.01], "900 K": [-0.6, -0.42, -0.24, -0.04]}, "conductivity_mass_in_electron_masses": {"300 K": [20, 20, 20, 26], "600 K": [35, 35, 36, 47], "900 K": [51, 51, 52, 69]}, "seebeck_mass_in_electron_masses": {"300 K": [5.2, 5.2, 5.1, 3.2], "600 K": [2.7, 2.7, 2.6, 1.6], "900 K": [1.8, 1.8, 1.7, 1.0]}, "highest_power_factor_over_relaxation_time_1e10_W_per_m_K2_s": {"300 K": 1.8, "600 K": 0.99, "900 K": 0.68}, "doping_at_that_power_factor_per_cm3": {"300 K": 3e+20, "600 K": 3e+20, "900 K": 3e+20}, "seebeck_coefficient_at_that_power_factor_microvolt_per_K": {"300 K": 206, "600 K": 207, "900 K": 206}, "gap_of_these_bands_eV": 1.56}, "ground_state": {"method": "r²SCAN+rVV10", "program": "dft", "energy_above_hull_meV_per_atom": 10, "magnetic_order": "none"}, "notes_on_the_results": {"notes": ["The undoped crystal's own electrons and holes change the coefficient by 10 μV/K or more up to 10¹⁸ per cm³ at 900 K, and the second set's often at heavier doping and lower temperature too. Those values hang on the gap, and on giving electrons and holes the same relaxation time. r²SCAN usually makes a gap too narrow. HSE06 gives these bands a gap of 2.25 eV.", "The holes are so heavy that they may hop rather than move in bands, which the calculation assumes.", "The bands have a gap of 1.56 eV, against a gap of 1.56 eV without spin–orbit coupling.", "Within 0.3 eV of their top, the valence bands have maxima at Γ (one valley) and at Γ (one valley, 0.02 eV lower).", "The sums count the calculated bands' states within 1.2 eV of the band edges, with BoltzTraP2's limit on the Fermi function's argument (fd._FD_XMAX) set to 60. For the second set, our script finds the mean squared velocity at each energy in bins of 0.005 meV, on up to eight randomly shifted k-meshes.", "BoltzTraP2 interpolated the bands from 178 k-points that symmetry leaves distinct, and misses further points near the edges by about 2 meV. The crystal's lattice planes lie up to 10.1 Å apart, so each k-point near a band edge was put on a line of 16 across the zone, at right angles to those planes. As a check, the sums were repeated with lines of half as many, and with a Fourier series that is smoother from one line to the next, each time with other random shifts. That changes the given tables of Seebeck coefficients and conductivities by 5% or less, with a coefficient's size taken as at least 86 μV/K and at most 500. Any that it changes by over 5%, or doesn't give, is null, as is an axis's coefficient wherever its conductivity is. So is any mass or power factor that rests on one, or itself changes by over 10%, or whose best doping isn't settled.", "The undoped values hang on the gap, and the coefficient above all on the assumption that electrons and holes have the same relaxation time. At 900 K they hold only for a perfect crystal, since a real one's defects can outnumber so few carriers. At 300 and 600 K so few carriers cross the gap that they aren't given.", "The remaining notes are on the crystal's structure and ground state.", "The crystal lies 10 meV per atom above another structure of this formula, a measured one (COD 1536801) in space group P-4n2."]}, "run_times": {"this_property": ["r²SCAN single point (44 atoms, 8 k-points): 20 s on 4 vCPUs (Intel Xeon 6975P-C).", "r²SCAN single point (44 atoms, 32 k-points): 16 s on 16 vCPUs (AMD EPYC).", "r²SCAN single point with band energies, 2 runs (44 atoms, 8 k-points): 16 s (bands at 15 k-points) and 29 s (bands at 30 k-points) on 16 vCPUs (AMD EPYC).", "r²SCAN+SOC single point with band energies, 2 runs (44 atoms, 8 k-points): 29 s (bands at 12 k-points) and 1.9 min (bands at 62 k-points) on 16 vCPUs (AMD EPYC).", "r²SCAN+SOC single point with band energies, 2 runs (44 atoms, 8 k-points, bands at 73 k-points): 6.9 to 7.5 min each on 16 vCPUs (Intel Xeon).", "BoltzTraP2, band interpolation and Boltzmann transport, 3 runs (44 atoms, 24 bands): from 9 s (178 irreducible k-points) to 14 s (100 irreducible k-points) on 4 vCPUs (AMD EPYC), summing to 34 s.", "BoltzTraP2, band interpolation and search for valleys (44 atoms, 24 bands, 38 irreducible k-points): 2 s on 4 vCPUs (Intel Xeon).", "Together these used 4.8 vCPU-hours."]}}